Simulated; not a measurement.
{"formula": "Ti4ZnIn3", "space_group": "P4/mmm", "property": "plasma frequency and Fermi velocity", "method": {"name": "r²SCAN", "program": "The DFT code and BoltzTraP2 26.3.1", "known_error": "In our tests on 28 metals, its plasma frequencies missed the measured ones by 13% in the median and were mostly too high, most of all in the magnets Fe and FeSn, at 1.7 and 2.6 times the measured."}, "notes": ["BoltzTraP2 interpolated the bands from 544 irreducible k-points. The sums over the Fermi surface are at 300 K, without spin–orbit coupling. The plasma frequency is Drude's, unscreened. All electrons are taken to have one mean free path λ, which isn't calculated. Correlations that make electrons heavier are left out.", "These are the figures of the magnetic order that is given, and can change much with that order.", "The remaining notes are on the crystal's structure and ground state.", "r²SCAN can give a metal moments that are too large, or that the real one lacks, and can choose the wrong order."], "values": {"plasma_frequency_eV": 3.48, "rms_fermi_velocity_1e5_m_per_s": 4.27, "resistivity_times_mean_free_path_1e-16_ohm_m2": 18.3, "lowest_plasma_frequency_eV": 1.47, "highest_plasma_frequency_eV": 4.13, "resistivity_times_mean_free_path_along_best_axis_1e-16_ohm_m2": 12.9, "resistivity_times_mean_free_path_along_worst_axis_1e-16_ohm_m2": 124}, "structure": {"cell": {"a": 2.952, "c": 16.686}, "sites": [["Ti", "2g", 0, 0, 0.1093], ["Ti", "2g", 0, 0, 0.3714], ["Zn", "1c", 0.5, 0.5, 0], ["In", "1d", 0.5, 0.5, 0.5], ["In", "2h", 0.5, 0.5, 0.2416]], "relaxed_in": "r²SCAN", "starting_structure": "a calculated one from the Alexandria database"}, "ground_state": {"method": "r²SCAN", "program": "dft", "energy_above_hull_meV_per_atom": 16, "magnetic_order": "antiferromagnetic"}, "notes_on_the_results": {"notes": ["The plasma frequency is 4.13 eV in the ab plane and 1.47 along c, with a root mean square of 3.48. On their own k-mesh, these sums have 0.46 states per eV and atom at the Fermi level.", "The resistivity times λ is 12.9 × 10⁻¹⁶ Ω m² in the ab plane and 124 along c, with a harmonic mean of 18.3."]}, "run_times": {"this_property": ["r²SCAN single point with band energies, 7 runs (16 atoms, 288 k-points, spin-polarised): from 34 s (bands at 42 k-points) to 2.3 min (bands at 544 k-points) on 16 vCPUs (AMD EPYC), summing to 8.0 min.", "BoltzTraP2, band interpolation and Boltzmann transport, 4 runs (16 atoms, 24 bands): from 4 s (42 irreducible k-points) to 10 s (544 irreducible k-points) on 4 vCPUs (Intel Xeon), summing to 27 s.", "Together these used 2.2 vCPU-hours."]}}